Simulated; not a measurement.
{"formula": "Y6Co2Ir", "space_group": "C2/m", "property": "Mössbauer parameters", "of": {"nucleus": "193Ir"}, "method": {"name": "r²SCAN", "program": "dft", "known_error": "These runs use the DFT code's usual PAW data, as the ground state did."}, "notes": ["The hyperfine field rests on the calculated magnetic order, leaves out its orbital and dipolar parts, which can be as large, and isn't given as a value. It has hardly been tested at this nucleus, and may be several times off.", "Spin–orbit coupling is left out, which can move the gradients at and beside Ir. In our tests it moved some heavy elements' by next to nothing, and Bi's in Bi₂Se₃ by over half.", "The gradients are those of the magnetic state, whose order, uneven filling of the orbitals or slight distortion can give a site a gradient or an asymmetry that the structure's symmetry forbids.", "The remaining notes are on the crystal's structure and ground state.", "r²SCAN puts the magnetic metals Cr, Fe and Co too low in energy beside many of their compounds, so one that has been made can seem unstable, most of all where that element is among its competing phases.", "r²SCAN can give a metal moments that are too large, or that the real one lacks, and can choose the wrong order."], "caution": "The crystal's structure or ground state is in some doubt; see the notes after the results.", "structure": {"cell": {"a": 13.403, "b": 9.502, "c": 9.466, "beta": 134.79}, "sites": [["Y", "4i", 0.2364, 0, 0.4193], ["Y", "4i", 0.2424, 0, 0.0588], ["Y", "8j", 0.0009, 0.2431, 0.3257], ["Y", "8j", 0.1714, 0.3131, 0.1655], ["Co", "4i", 0.1088, 0, 0.5838], ["Co", "4i", 0.4951, 0, 0.8362], ["Ir", "2a", 0, 0, 0], ["Ir", "2d", 0, 0.5, 0.5]], "relaxed_in": "r²SCAN", "starting_structure": "a calculated one from the Alexandria database"}, "values": {"sites": {"Ir1": {"isomer_shift_mm_per_s": 1.49, "quadrupole_splitting_mm_per_s": -6.92, "Vzz_1e21_V_per_m2": -42.7, "asymmetry": 0.55, "Vzz_axis": "along b", "contact_hyperfine_field_T": null}, "Ir2": {"isomer_shift_mm_per_s": 1.76, "quadrupole_splitting_mm_per_s": -0.41, "Vzz_1e21_V_per_m2": -2.47, "asymmetry": 0.63, "Vzz_axis": "at 57° to its shortest bond (to Y)", "contact_hyperfine_field_T": null}}, "mean_isomer_shift_mm_per_s": 1.63}, "ground_state": {"method": "r²SCAN", "program": "dft", "energy_above_hull_meV_per_atom": 66, "magnetic_order": "antiferromagnetic"}, "notes_on_the_results": {"notes": ["The parameters are for atoms at rest. Velocities are for the γ ray of 73 keV. The splitting has the sign of eQVzz, for the ground level's tabulated quadrupole moment Q of +751 mb (Stone, IAEA, INDC(NDS)-0833, 2021). A site's number counts its element's sites in the structure's order.", "At Ir1 the calculation gives a contact hyperfine field of zero.", "At Ir2 the calculation gives a contact hyperfine field of size 28.2 T.", "By Löwdin's projections in the DFT code, Ir1's d orbitals hold 8.19 electrons, and dxy + dx²−y² − (dxz + dyz)/2 − dz² is +0.02, with z along the axis of Vzz; Ir2's d orbitals hold 8.07 electrons, and dxy + dx²−y² − (dxz + dyz)/2 − dz² is −0.01, with z along the axis of Vzz. These counts move charge from anions to cations, so they compare only between sites with like neighbours, and to about 0.03 electron. A positive imbalance makes Vzz more positive, but uneven p orbitals, which aren't counted, often outweigh it.", "The isomer shift is against Ir metal, from the density at the nucleus by a straight line that is fitted to the measured shifts of 7 sites. So few sites make the known error itself unsure, and five of them are complex ions, which we calculated in salts of our own choice.", "The remaining notes are on the crystal's structure and ground state.", "The crystal's relaxation began in space group Immm with 18 atoms in the primitive cell, and didn't keep that symmetry.", "Against the structure on which the magnetic orders were first compared, the lowest one's relaxation strains the crystal by up to 1.2% and shifts atoms by up to 0.24 Å."]}, "run_times": {"this_property": ["r²SCAN single point with electric field gradients (36 atoms, 128 k-points, spin-polarised): 8.4 min on 16 vCPUs (Intel Xeon).", "r²SCAN single point with electric field gradients on a coarser k-mesh as a check (36 atoms, 60 k-points, spin-polarised): 4.8 min on 16 vCPUs (Intel Xeon).", "r²SCAN single point (36 atoms, 108 k-points, spin-polarised): 5.3 min on 16 vCPUs (Intel Xeon).", "Together these used 5.0 vCPU-hours."]}}